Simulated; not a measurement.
{"formula": "Ba7Pd2In2", "space_group": "Cmmm", "property": "optical response and colour of a metal", "method": {"name": "r²SCAN", "program": "dft", "known_error": "In our tests on 21 metals, its reflectance near 633 nm missed the measured one by 4 percentage points in the median, but by 19 to 28 in copper, TiN and AuAl₂, and in an earlier test by 38 in VN."}, "notes": ["The spectrum is that of independent particles, without local fields or spin–orbit coupling. The free electrons' damping isn't calculated, but taken as 0.1 eV. The transitions between bands are smeared by 0.1 eV, and their lifetimes, which would smooth peaks and dips, are left out.", "A reflectance is a flat surface's at normal incidence, and the colour is that of its mirror reflection in daylight. They and ε are means over polarisations. The film is free-standing and has that mean ε, and the sunlight is AM1.5G. The sphere is far smaller than the wavelength, and a value for a range is a mean over photon energy. The dip is the lowest clear local minimum from 390 to 750 nm, and its place is only rough.", "The lowest plasmon is taken as the first energy at which ε₁ rises through zero with an ε₂ under 2, or under 5 if that zero is sharp. The strongest peak of energy loss can lie far higher. Over 8 eV ε₁ often grazes zero, so the plasmon can be many eV wide, and another zero could have counted. Its energy hasn't been tested against measurement."], "values": {"unscreened_plasma_energy_of_free_electrons_eV": 2.12, "least_unscreened_plasma_energy_over_polarisations_eV": 1.8, "polarisation_of_plasmon_and_onset": "along a", "lowest_plasmon_eV": 8.3, "interband_onset_eV": null, "reflectance_percent": {"450 nm": 40, "550 nm": 39, "633 nm": 45, "650 nm": 45}, "permittivity_at_633_nm": {"ε1": -1.1, "ε2": 10}, "dip_in_reflectance": {"wavelength_nm": 400, "reflectance_percent": 35}, "interband_ε2": {"0.5 eV": 37, "0.75 eV": 23, "1 eV": 20, "1.25 eV": 18, "1.5 eV": 15, "2 eV": 9.7, "3 eV": 6.5, "5 eV": 3.8}, "plasmonic_quality_−ε1/ε2_at_633_nm": 0.12, "colour_CIELAB": {"L*": 70, "a*": 4, "b*": 3, "C*": 4}, "sunlight_absorbed_by_an_opaque_piece_percent": 52, "daylight_through_a_10_nm_film_percent": 45, "width_of_hyperbolic_range_eV": 0.0, "absorption_of_a_small_sphere_in_water_um2_per_um3": {"400 to 700 nm": 27, "700 to 1350 nm": 9.2}, "mean_interband_ε2_from_800_to_2500_nm": 21}, "structure": {"cell": {"a": 9.105, "b": 12.792, "c": 8.003}, "sites": [["Ba", "2a", 0, 0, 0], ["Ba", "4l", 0, 0.5, 0.2511], ["Ba", "8m", 0.25, 0.25, 0.2594], ["Pd", "4i", 0, 0.2951, 0], ["In", "4h", 0.1593, 0, 0.5]], "relaxed_in": "r²SCAN", "starting_structure": "a calculated one from the Alexandria database"}, "ground_state": {"method": "r²SCAN", "program": "dft", "energy_above_hull_meV_per_atom": 79, "magnetic_order": "none"}, "notes_on_the_results": {"notes": ["The free electrons' plasma energy is 2.12 eV (2.4 along a, 2.1 along b and 1.8 along c). The plasmon is given for light polarised along a, where the crystal conducts best. That polarisation's ε₁ first rises through zero at 2.57 eV, but with an ε₂ of 6.9 that is too damped to count as a plasmon. The lowest zero that is sharp, or has little loss, is the plasmon at 8.30 eV.", "For light polarised along a, the ε₂ of the transitions between bands is already over 1 at 0.3 eV, the lowest energy that is looked at, so no onset is given. A clear window, in which it stays under 1 just above the plasmon, is looked for only where the plasmon lies under 5 eV.", "At 633 nm, depending on the polarisation, it reflects 47% along a, 44% along b and 43% along c, a contrast of 5 points by the unrounded values.", "The absorption of a small sphere of it in water has no strong, clear peak between 0.5 and 5 eV, but rises to 127 μm² per μm³ by 5 eV. The sphere's plasmon needs ε₁ near −3.5 and a small ε₂.", "From 2.16 eV to 3.51 eV, ε₁ is negative for one polarisation and positive for another, and that is the widest of several such stretches. But to count as hyperbolic it has to be larger in size than ε₂ in both, and no such range is 0.05 eV wide. Within that stretch it comes nearest at 3.30 eV, where ε is −0.49 + 7.2i along a, −2.0 + 5.9i along b and 3.2 + 9.4i along c."]}, "run_times": {"this_property": ["r²SCAN single point with independent-particle optics (11 atoms, 144 k-points, 72-point k-mesh for the optics, 233 bands, k·p interpolation between the k-points): 6.9 min on 4 vCPUs (Intel Xeon)."]}}